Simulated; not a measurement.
{"formula": "K2AgFeF6", "space_group": "Fm-3m", "property": "relaxed structure and formation energy", "method": {"name": "r²SCAN+U (U = 2.5 eV on Fe)", "program": "dft", "known_error": "On oxides and halides with a U in our tests, it missed measured formation enthalpies by 0.03 eV per atom and volumes by 1% on average. Its competing phases and elements may have used any of our builds. Put on one zero, their energies agreed within 0.13 meV per atom in nine of ten, but about one magnetic run in fifty ended in another state."}, "notes": ["A learned potential took the relaxation's first steps, and DFT finished it. No distortion of lower symmetry was looked for, except any that an order of spins or orbitals brings, so the crystal may be unstable against one.", "The hull is built from a list of measured and predicted phases of these elements, in the same method. Most of those were relaxed by a learned potential and then loosely by DFT, which in a few left the potential's cell as it was.", "The energies of the metals with a U, and of O₂, F₂ and Cl₂, each have a shift that is fitted to measured formation enthalpies.", "In our tests on fluorides of Cr and Co, the method favoured the metal's higher valence by about 0.2 eV per metal atom, which bears on the energy above the hull.", "The formation energy is relative to bcc K, fcc Ag, Fe's fitted energy and F₂'s fitted energy.", "The relaxed crystal is itself among the listed phases, one from the Materials Project.", "Its gap is called direct or indirect in the zone of the magnetic cell, which is twice as large as the crystal's primitive cell and folds its bands.", "In our tests on five chlorides and bromides, the gap in r²SCAN with a U was up to 1.5 eV too narrow. We have tested no fluoride, whose gap may be several eV too narrow.", "r²SCAN+U can choose the wrong magnetic order, or give one to a crystal that really has none."], "structure": {"cell": {"a": 8.577}, "sites": [["K", "8c", 0.25, 0.25, 0.25], ["Ag", "4a", 0, 0, 0], ["Fe", "4b", 0.5, 0.5, 0.5], ["F", "24e", 0.2745, 0, 0]], "relaxed_in": "r²SCAN+U (U = 2.5 eV on Fe)", "before_relaxation": {"source": "a calculated one from the Materials Project", "space_group": "Fm-3m", "cell": {"a": 8.732}, "sites": [["K", "8c", 0.25, 0.25, 0.25], ["Ag", "4a", 0, 0, 0], ["Fe", "4b", 0.5, 0.5, 0.5], ["F", "24e", 0.2748, 0, 0]]}}, "values": {"formation_energy_eV_per_atom": -2.555, "energy_above_hull_meV_per_atom": 19, "band_gap_eV": 1.95, "gap_is_direct": false, "least_direct_gap_eV": 1.97, "density_g_per_cm3": 3.75, "volume_Å3_per_atom": 15.77, "magnetic_order": "antiferromagnetic", "kind_of_order_is_decided_in_this_method": true, "net_moment_μB_per_formula_unit": 0.0, "dimensions_of_bonding": 3, "is_polar": false, "nearest_neighbours_Å": {"Fe–F": 1.93, "Ag–F": 2.35, "K–F": 3.04}, "neighbours": {"K": "12 F at 3.04 Å [KF₁₂ cuboctahedron]", "Ag": "6 F at 2.35 Å [AgF₆ octahedron]", "Fe": "6 F at 1.93 Å [FeF₆ octahedron]", "F": "1 Fe at 1.93 Å, 1 Ag at 2.35 Å (Fe–F–Ag 180°) and 4 K at 3.04 Å"}, "shortest_distances_of_other_pairs_Å": {"K–Ag": 3.71, "K–Fe": 3.71}, "lowest_mixture_of_other_formulas": [{"formula": "K2FeF5", "space_group": "C2/m", "share_of_atoms": 0.8, "formation_energy_eV_per_atom": -2.925, "structure_is_from": "the Materials Project"}, {"formula": "AgF", "space_group": "P6_3/mmc", "share_of_atoms": 0.2, "formation_energy_eV_per_atom": -1.169, "structure_is_from": "our own calculations"}], "energy_above_that_mixture_meV_per_atom": 19}, "notes_on_the_results": {"notes": ["Through its 6 F, Ag shares corners with 6 Fe. Through its 6 F, Fe shares corners with 6 Ag. That count leaves out K.", "Another structure of this formula, one from OQMD in space group R-3, lies 12 meV per atom below the crystal. That structure has a formation energy of −2.567 eV per atom and 15.5 Å³ per atom, and is listed with 10 atoms in its primitive cell. On its own mesh of k-points, that structure's gap is 2.1 eV in r²SCAN+U (a full calculation may find another magnetic order, and a gap that differs by about 1 eV).", "The AgF in the mixture lies 20 meV per atom below a measured form, which is in space group Fm-3m (COD 9008598).", "Occupations of the d shells' natural orbitals, out of 1 for each spin, with U = 2.5 eV on Fe: Fe, majority 1.00 × 3, 0.99 × 2 and minority 0.22 × 2, 0.08 × 3."]}, "run_times": {"relaxation_and_ground_state": ["r²SCAN+U single point, 7 runs (spin-polarised): from 7 s (10 atoms, 4×4×4 k-mesh) to 26 s (20 atoms, 108 k-points) on 4 vCPUs, summing to 88 s.", "r²SCAN+U relaxation (10 atoms, 4×4×4 k-mesh, spin-polarised, 5 steps): 12 s on 4 vCPUs (Intel Xeon 6975P-C).", "r²SCAN+U single point (10 atoms, 4×4×4 k-mesh, light settings): 13 s on 4 vCPUs (Intel Xeon Platinum 8375C).", "r²SCAN+U single point with band energies, 2 runs (20 atoms, 108 k-points, spin-polarised): 63 s (bands at 63 k-points) and 90 s (bands at 65 k-points) on 4 vCPUs (Intel Xeon 6975P-C).", "Together these used 18 vCPU-minutes."]}}